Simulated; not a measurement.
{"formula": "YSc2Al2", "space_group": "P4/mbm", "property": "orbital make-up of the electronic states", "method": {"name": "r²SCAN, with Löwdin's projections of the states", "program": "our DFT code", "known_error": "In our tests on 61 crystals, our DFT code and VASP agreed within 0.05 eV on a centre and 1 point on a share nine times in ten, but another choice of orbitals often changes a share by 10 to 60% of itself, and typically moves a centre by 0.1 eV, or by 0.3 for an early metal's d and 0.7 for a metal's p."}, "notes": ["Our DFT code projects the states on free atoms' orbitals, made orthogonal by Löwdin's method, and our own script averages over energy, so counts and shares are approximate."], "caution": "The crystal's structure or ground state is in some doubt; see the notes after the results.", "structure": {"cell": {"a": 8.058, "c": 3.504}, "sites": [["Y", "2a", 0, 0, 0], ["Sc", "4h", 0.1768, 0.6768, 0.5], ["Al", "4g", 0.3816, 0.8816, 0]], "relaxed_in": "r²SCAN", "starting_structure": "a calculated one from the Alexandria database"}, "values": {"filled_shells": null, "shares_at_the_fermi_level_percent": null}, "ground_state": {"method": "r²SCAN", "program": "our DFT code", "energy_above_hull_meV_per_atom": 69, "magnetic_order": "antiferromagnetic", "kind_of_order_is_decided_in_this_method": false}, "notes_on_the_results": {"notes": ["A run for this analysis departs from the ground state's: a moment differs by 0.32 μB. So one of the two isn't converged, or they are in different states. For that reason its figures, which follow, don't count as the crystal's values. Filled states per atom, of the shells that this analysis covers, with their centre, and in brackets their mean energies around the 10% and the 90% mark: Y 4d, 2.1 electrons at −1.14 eV (−3.74 to −0.14); Sc 3d, 1.8 electrons at −1.12 eV (−3.74 to −0.13); Al 3p, 2.5 electrons at −1.97 eV (−4.72 to −0.55). Energies are from the Fermi level, and states are counted down to −17 eV. A shell may have gaps between its marks, and a little weight in a distant band can pull either one far out. The d shells of Y and Sc are wide enough to take in part of their neighbours' states, so their counts can be too high.", "A run for this analysis departs from the ground state's: a moment differs by 0.32 μB. So one of the two isn't converged, or they are in different states. For that reason its figures, which follow, don't count as the crystal's values. States at the Fermi level, per eV and per atom of each element: Y 4d 1.313, Sc 3d 1.225 and Al 3p 0.279. So the states there are 27% Y 4d, 51% Sc 3d, 12% Al 3p and 10% in other orbitals. The d shells of Y and Sc are wide enough to take in part of their neighbours' states, so their shares can be too high. All the states, of both spins, per eV and atom: 0.959 at the Fermi level. Below it they average 0.992 over 0.3 eV and 0.890 over 1.5 eV, and above it 1.050 and 0.832. Within 1.5 eV of the Fermi level, and averaged over about 0.1 eV, that density is highest (1.12) at +0.50 eV. It is lowest (0.59) at +1.15 eV.", "The remaining notes are on the crystal's structure and ground state.", "The magnetic order is undecided, since the lowest states are too close to rank with confidence. DFT often gives a metal weak moments that the real one lacks, so this one's may not be real."]}, "run_times": {"this_property": ["Our DFT code, r²SCAN single point with density of states, 4 runs (10 atoms, 1,216-point k-mesh for the density of states, spin-polarised): from 42 s (250 k-points) to 72 s (735 k-points) on 16 vCPUs (AMD EPYC), summing to 3.9 min."]}}